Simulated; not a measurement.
{"formula": "CaCrO4", "space_group": "I4_1/a", "property": "lattice thermal conductivity", "of": {"temperature_K": 300}, "method": {"name": "the phonons' Boltzmann equation with three-phonon, four-phonon and isotope scattering, and wave-like tunnelling between branches, on forces from r²SCAN", "program": "The DFT code, phono3py 4.13 and FourPhonon 1.3, with our own scripts for the force constants", "known_error": "In our test of r²SCAN near 300 K on 44 crystals that are bonded in three dimensions, it lay typically 13% above single crystals' measured values and 50% above polycrystals', and one in ten was off by a factor of 2."}, "notes": ["The crystal is taken as perfectly ordered, and any mixing of its elements on one kind of site, as in a solid solution, would usually lower the conductivity, and greatly if their masses differ widely.", "The conductivity is a mean over directions, for the perfect lattice as it is at 0 K, whether or not that survives to this temperature.", "The force constants were fitted to the forces in 118 randomly displaced supercells, with Born charges found by perturbation theory with r²SCAN.", "The strongest bonds set the cubic forces' share, which says little of a loosely held atom.", "The carriers' medians are weighted by the heat that each mode carries, and that of the free path needn't be the product of the other two. These medians follow whichever modes still carry the heat, so more scattering can raise them.", "Branches are counted from the lowest at each wavevector.", "The phonons' mesh has 810 wavevectors, and a listed mode's share of the heat is that of all its equivalent wavevectors together. The modes nearest Γ also stand for the longer waves that the mesh misses, so their shares, and those of the lowest frequencies, depend on the mesh.", "Tunnelling between branches is in the conductivity, and is left out of the shares of the heat and of the medians.", "Wavevectors q are in the reciprocal axes of the conventional cell.", "The remaining notes are on the crystal's structure and ground state.", "The gap in r²SCAN is typically 20 to 30% too narrow, by our tests."], "values": {"conductivity_W_per_m_K": 3.5, "conductivity_by_axis_W_per_m_K": {"a": 3.8, "b": 3.8, "c": 2.7}, "isotopically_pure_conductivity_W_per_m_K": 3.5, "conductivity_in_100_nm_grains_W_per_m_K": 3.0, "conductivity_by_axis_within_one_100_nm_grain_W_per_m_K": {"a": 3.4, "b": 3.4, "c": 2.4}, "frequency_below_which_heat_is_carried_in_100_nm_grains_cm-1": {"50%": 100, "90%": 254}, "percent_of_heat_by_the_lowest_three_branches_in_100_nm_grains": 63, "lattice_thermal_diffusivity_mm2_per_s": 1.4, "isochoric_heat_capacity_MJ_per_m3_K": 2.46, "heat_carriers": {"median_free_path_nm": 7.9, "median_speed_km_per_s": 2.9, "median_lifetime_ps": 2.8, "percent_of_heat_capacity_that_carries_half_the_heat": 2.4}, "frequency_below_which_heat_is_carried_cm-1": {"50%": 93, "90%": 235}, "percent_of_heat_by_frequency_cm-1": {"0 to 100": 56, "100 to 200": 32, "200 to 300": 4, "300 to 400": 2, "400 to 500": 1, "500 to 600": 0, "600 to 700": 0, "700 to 800": 0, "800 to 900": 1, "over 900": 4}, "percent_of_heat_by_branch": {"1": 22, "2": 20, "3": 26, "4": 5, "5": 4, "6": 3, "7 to 36": 20}, "modes_that_carry_the_most_heat": [{"branch": 3, "at": "q = (1/9, 0, 0)", "equivalent_wavevectors": 4, "frequency_cm-1": 48, "speed_km_per_s": 6.5, "lifetime_ps": 11, "percent_of_heat": 4.1}, {"branch": 3, "at": "q = (1/9, 0, 1/5)", "equivalent_wavevectors": 8, "frequency_cm-1": 59, "speed_km_per_s": 6.2, "lifetime_ps": 6.4, "percent_of_heat": 3.5}, {"branch": 1, "at": "q = (1/9, 1/9, 0)", "equivalent_wavevectors": 4, "frequency_cm-1": 34, "speed_km_per_s": 4.0, "lifetime_ps": 18, "percent_of_heat": 2.1}, {"branch": 3, "at": "q = (0, 0, 1/5)", "equivalent_wavevectors": 2, "frequency_cm-1": 34, "speed_km_per_s": 5.8, "lifetime_ps": 15, "percent_of_heat": 1.7}, {"branch": 1, "at": "q = (1/9, 0, 1/5)", "equivalent_wavevectors": 8, "frequency_cm-1": 29, "speed_km_per_s": 3.1, "lifetime_ps": 12, "percent_of_heat": 1.6}, {"branch": 3, "at": "q = (1/9, 1/9, 1/5)", "equivalent_wavevectors": 8, "frequency_cm-1": 74, "speed_km_per_s": 5.8, "lifetime_ps": 3.7, "percent_of_heat": 1.6}, {"branch": 2, "at": "q = (1/9, 0, 1/5)", "equivalent_wavevectors": 8, "frequency_cm-1": 34, "speed_km_per_s": 3.7, "lifetime_ps": 7.7, "percent_of_heat": 1.5}, {"branch": 1, "at": "q = (1/9, 0, 0)", "equivalent_wavevectors": 4, "frequency_cm-1": 25, "speed_km_per_s": 4.0, "lifetime_ps": 9.8, "percent_of_heat": 1.4}], "heat_capacity_weighted_anharmonic_linewidth_percent_of_frequency": 2.5, "cubic_forces_at_classical_thermal_displacements_percent_of_harmonic": 14, "four_phonon_percent_of_heat_carrying_phonons_scattering": 11, "tunnelling_percent_of_conductivity": 12}, "structure": {"origin_choice": 2, "cell": {"a": 5.034, "c": 11.662}, "sites": [["Ca", "4a", 0, 0.25, 0.125], ["Cr", "4b", 0, 0.25, 0.625], ["O", "16f", 0.1232, 0.0064, 0.7025]], "relaxed_in": "r²SCAN", "starting_structure": "a calculated one from the Open Quantum Materials Database"}, "ground_state": {"method": "r²SCAN", "program": "dft", "energy_above_hull_meV_per_atom": 27, "magnetic_order": "none"}, "notes_on_the_results": {"notes": ["The conductivity would be 20% higher without four-phonon scattering, and unchanged in the relaxation-time approximation.", "Our own correction for the longest sound waves, which phono3py's mesh samples poorly, gives 8% of the conductivity.", "The grains' walls are taken to scatter every phonon. The conductivity in grains includes 0.40 W/(m K) of tunnelling, which was calculated again with the walls' scattering added to the modes' widths. The values by axis within one grain include tunnelling.", "Tunnelling isn't calculated again for the mean values without four-phonon scattering and with one isotope of each element, but is held at 0.40 W/(m K).", "By the fitted force constants, the lowest optical mode at Γ is 135 cm⁻¹, with 81% of its kinetic energy on O and 18% on Ca; and the lowest mode of the waves that double the cell, at the zone-boundary point q = (0, 0, 1), is 84 cm⁻¹, moving the atoms mostly perpendicular to c, with 42% of its kinetic energy on O, 30% on Ca and 28% on Cr. A mode can be low because its atoms are heavy, so these shares needn't show which atom is held most loosely.", "A separate calculation of its harmonic spectrum, by frozen waves, found no imaginary mode at its own wavevectors.", "The remaining notes are on the crystal's structure and ground state.", "The crystal lies 27 meV per atom above another structure of this formula, a measured one (COD 1010939) in space group I4_1/amd."]}, "run_times": {"this_property": ["Drawing of randomly displaced supercells: 2 s on 4 vCPUs (AMD EPYC).", "r²SCAN single point, 44 runs: from 6 s (60 atoms, 6 k-points) to 14 s (60 atoms, 12 k-points) on 16 vCPUs, summing to 6.2 min.", "r²SCAN single point, 78 runs: from 9 s (36 atoms, 6 k-points) to 60 s (60 atoms, 4 k-points) on 4 vCPUs, summing to 25 min.", "r²SCAN DFPT permittivity and Born charges with their ground state (12 atoms, 128 k-points, further k-points of its own for the field's response): 9 s on 16 vCPUs (AMD EPYC).", "phono3py and FourPhonon, phonon Boltzmann transport with three-phonon scattering and randomly sampled four-phonon processes, after a fit of force constants to given forces (12 atoms, 810 three-phonon q-points): 3.8 min on 16 vCPUs (AMD EPYC).", "Together these used 4.4 vCPU-hours."]}}